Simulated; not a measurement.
{"formula": "NaTlMg2F6", "space_group": "P4/mmm", "property": "spin–orbit splittings at the band edges", "method": {"name": "r²SCAN with spin–orbit coupling", "program": "dft", "known_error": "In our tests on 11 semiconductors with no atom heavier than tellurium, r²SCAN's split-off energies were typically 5% under the measured ones (in Carrier and Wei, arXiv:cond-mat/0403409), while its gaps are usually too narrow, and its spin splittings have had only one test against measurement (Sakano et al., arXiv:1205.3005)."}, "notes": ["The bands, and so the gap, were made self-consistent with spin–orbit coupling, with no atom moved.", "The crystal has an inversion, which with time reversal keeps every level twofold, so no band's spins are split.", "The remaining notes are on the crystal's structure and ground state.", "Without spin–orbit coupling, the gap in r²SCAN of a halide of Tl or Pb is typically about 10% too narrow.", "With spin–orbit coupling a gap in r²SCAN is usually too narrow, so it needn't be nearer the real one than the gap without."], "structure": {"cell": {"a": 3.984, "c": 7.974}, "sites": [["Na", "1a", 0, 0, 0], ["Tl", "1b", 0, 0, 0.5], ["Mg", "2h", 0.5, 0.5, 0.2424], ["F", "1c", 0.5, 0.5, 0], ["F", "1d", 0.5, 0.5, 0.5], ["F", "4i", 0, 0.5, 0.2342]], "relaxed_in": "r²SCAN", "starting_structure": "a calculated one, made by putting other elements into a structure from the Materials Project or the Crystallography Open Database and relaxing it with the learned potential PET-OMat"}, "values": {"r²SCAN_gap_without_the_coupling_eV": 5.02, "r²SCAN_gap_with_the_coupling_eV": 4.7, "valence_top_at": "R", "conduction_bottom_at": "X", "valence_spin_splitting_meV": 0, "valence_spin_splitting_coefficient_α_eV_Å": 0, "conduction_spin_splitting_meV": 0, "conduction_spin_splitting_coefficient_α_eV_Å": 0}, "ground_state": {"method": "r²SCAN", "program": "dft", "energy_above_hull_meV_per_atom": 27, "magnetic_order": "none"}, "notes_on_the_results": {"notes": ["Without the coupling, neither edge is a threefold level that lies clear of the other bands, so no split-off energy is given."]}, "run_times": {"this_property": ["r²SCAN+SOC single point with band energies (10 atoms, 64 k-points, with a search for the band edges over many further k-points): 8 s on 16 vCPUs (Intel Xeon)."]}}